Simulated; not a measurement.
{"title": "PH₃(g) → PH₂* + H*, at two neighbouring rebonded atoms at a step's foot (bare Si and bare Si) on Si(001)-2×1 with rebonded SB steps", "sort": "dissociative adsorption", "process": "epitaxy on Si from the vapour, or its doping, pretreatment or contamination", "equation": "PH₃(g) → PH₂* + H*", "surface": "Si(001)-2×1 with rebonded SB steps: a strip of the top layer, three dimers long, that repeats every eight surface spacings. The steps cross its dimer rows, and the lower terrace's first atoms are bonded to their edges. It is clean. The site is two neighbouring rebonded atoms at a step's foot (Si and Si), which are bare. In the equation, * marks a group on the surface.", "molecules": ["phosphine"], "series": [{"series": "dissociative adsorption, as the face changes (reaction: PH₃(g) → PH₂* + H*; crystal: Si; cover of the other sites: none)", "what_changes": "the face", "here": "(001)-2×1 with rebonded SB steps, at two neighbouring rebonded atoms at a step's foot (bare Si and bare Si)"}, {"series": "dissociative adsorption, as the reaction changes (crystal: Si; face: (001)-2×1 with rebonded SB steps; cover of the other sites: none; at two neighbouring rebonded atoms at a step's foot (bare Si and bare Si))", "what_changes": "the reaction", "here": "PH₃(g) → PH₂* + H*"}, {"series": "dissociative adsorption, as the cover of the other sites changes (reaction: PH₃(g) → PH₂* + H*; crystal: Si; face: (001)-2×1 with rebonded SB steps; at two neighbouring rebonded atoms at a step's foot (bare Si and bare Si))", "what_changes": "the cover of the other sites", "here": "none"}, {"series": "dissociative adsorption, as the site changes (reaction: PH₃(g) → PH₂* + H*; crystal: Si; face: (001)-2×1 with rebonded SB steps; cover of the other sites: none)", "what_changes": "the site", "here": "at two neighbouring rebonded atoms at a step's foot (bare Si and bare Si)"}], "method": {"slab": "The slab has 7 atomic layers, and was built at the bulk's r²SCAN+rVV10 lattice constants. Its lowest two layers are held, as is the underside's ending of H. The top's reconstruction and cover were chosen, and weren't tested against others. For this record DFT relaxed all but the 128 held atoms of the slab's 268 (Si₂₀₄H₆₄), in a periodic cell of 15.37 by 30.75 Å at 90° (4.73 nm²) that is 25 Å high.", "dft": "Plane-wave PAW DFT in our DFT code, with a cutoff of 510 eV (around which the plane waves fade out), the single k-point (0.25, 0.25), Gaussian smearing of 0.02 eV and a dipole correction. Each gas is one molecule in a box, at the same cutoff. Structures were converged on r²SCAN+rVV10's own forces, to 0.03 eV/Å unless a doubt says otherwise, by our optimiser, in which a learned potential only chooses the next point. Each energy is then a single point with a search for lower electronic states, magnetic ones included. The values in HSE06-D3(BJ), rev-vdW-DF2 and RPBE are such single points on r²SCAN+rVV10's structures, and not those methods' own minima or saddles. RPBE has no dispersion term, so can put a state that dispersion binds, as it does a large adsorbed molecule, far too high.", "search": "Paths were searched with the potential PET-MAD (PET-MAD-S 1.6, learned from r²SCAN without spin), with D3(BJ) added. From 2 choices of reacting atoms it relaxed 105 poses with the bonds half made, tried to climb from 11 of them to saddles, and drove the bonds from 10 other starts, and found 19 paths, repeats included. 3 of the lowest paths were then tried in DFT. The record gives one that runs downhill from the gas if there is one, and otherwise the lowest, preferring those without side reactions. Each saddle has a negative curvature in DFT, and was followed down on both sides. A lower path, or another reaction altogether, may exist. Any barrier between the gas and the path's start wasn't searched for in DFT.", "zero_point_terms": "They are harmonic, from the vibrations of 11 atoms at and around the reacting bonds, with all the others held. Each is for r²SCAN+rVV10's own states, and needn't suit a method whose value is between others.", "warnings": "The optimiser's points go through the program's interface for dynamics, which can warn of a trajectory's energy whenever the search jumps to an unrelated structure. A real change of electronic state at a given structure shows against its single point, and is then listed as a doubt."}, "known_errors": ["This sort of step missed our check against measurements. Against 3 measured activation energies of hydrides' and HCl's sticking on Si(001) and Ge(001), with zero-point terms added and the lowest of our mechanisms for each, r²SCAN+rVV10 was off by 0.33 eV on average (98% of their mean size), and too low in each. On the same structures the error was 0.26 eV (77%) in HSE06-D3(BJ), 0.21 eV (62%) in rev-vdW-DF2, 0.19 eV (57%) in RPBE. An apparent activation energy of sticking is only a rough measure of the saddle's energy from the gas.", "In 94 random steps of this kind, a second search with two to four times the tries found a path more than 0.1 eV lower, or one with no barrier, in 6, where barriers averaged 1.0 eV. Six slower ones hadn't ended, and neither search can find a mechanism that wasn't among its routes.", "On our structures, mostly of non-metals, VASP's single points repeated 133 of r²SCAN+rVV10's barriers to 0.008 eV on average (1% of their mean size), and 159 reaction energies to 0.012 eV (1%). A finer k-mesh moved such values by under 0.01 eV on average (under 1%), and by 0.17 eV at most.", "Energies are electronic ones, extrapolated to no smearing, with no zero-point, thermal or entropy terms and no spin–orbit coupling. They hold for this slab and coverage, and the slab's size wasn't varied for this case."], "doubts": ["Some of these results are doubtful; see the notes after them."], "reacting_bonds": {"site_and_mechanism": "PH₂ goes to a surface Si atom and H to the other", "bonds_to_form": ["P269–Si24", "H270–Si23"], "bonds_to_break": ["P269–H270"]}, "outcome": "One saddle was found on the path.", "values": [{"quantity": "barrier", "definition": "The energy of the saddle less that of the path's start.", "eV": {"r²SCAN+rVV10": 0.21, "HSE06-D3(BJ)": 0.26, "rev-vdW-DF2": 0.22, "RPBE": 0.23}, "agreement": "The slab's 3 methods with dispersion span 0.05 eV, or 24% of r²SCAN+rVV10's value.", "zero_point_term_to_add_eV": {"r²SCAN+rVV10": -0.11}}, {"quantity": "saddle's energy from the gas", "definition": "The energy of the saddle less that of the reactants apart. It's negative where the saddle lies below the gas's level.", "eV": {"r²SCAN+rVV10": -1.14, "HSE06-D3(BJ)": -1.26, "rev-vdW-DF2": -0.95, "RPBE": -0.56}, "agreement": "The slab's 3 methods with dispersion agree on the sign, and span 0.31 eV, or 27% of r²SCAN+rVV10's value. RPBE, without dispersion, has the same sign as r²SCAN+rVV10.", "zero_point_term_to_add_eV": {"r²SCAN+rVV10": -0.01}}, {"quantity": "reverse barrier", "definition": "The energy of the saddle less that of the path's end.", "eV": {"r²SCAN+rVV10": 1.45, "HSE06-D3(BJ)": 1.38, "rev-vdW-DF2": 1.33, "RPBE": 1.35}, "agreement": "The slab's 3 methods with dispersion span 0.12 eV, or 8% of r²SCAN+rVV10's value.", "zero_point_term_to_add_eV": {"r²SCAN+rVV10": -0.08}}, {"quantity": "adsorption energy", "definition": "The energy of the path's start less that of the reactants apart. It's negative where the gas binds. In that state Si24–P269 formed already, though none of the step's bonds has parted. Only places near the reacting sites were searched.", "eV": {"r²SCAN+rVV10": -1.35, "HSE06-D3(BJ)": -1.51, "rev-vdW-DF2": -1.17, "RPBE": -0.79}, "agreement": "The slab's 3 methods with dispersion agree on the sign, and span 0.34 eV, or 25% of r²SCAN+rVV10's value. RPBE, without dispersion, has the same sign as r²SCAN+rVV10.", "zero_point_term_to_add_eV": {"r²SCAN+rVV10": 0.1}}, {"quantity": "reaction energy", "definition": "The energy of the path's end less that of the reactants apart. It's negative where the step releases energy. The product is the minimum in which this path ends, and may not be the lowest.", "eV": {"r²SCAN+rVV10": -2.58, "HSE06-D3(BJ)": -2.64, "rev-vdW-DF2": -2.29, "RPBE": -1.91}, "agreement": "The slab's 3 methods with dispersion agree on the sign, and span 0.35 eV, or 14% of r²SCAN+rVV10's value. RPBE, without dispersion, has the same sign as r²SCAN+rVV10.", "zero_point_term_to_add_eV": {"r²SCAN+rVV10": 0.07}}], "rate_constants": {"about": "log₁₀ of rates in s⁻¹ over one saddle at one site, by harmonic transition-state theory. Each takes its method's energies, and r²SCAN+rVV10's quantum vibrations of the atoms that the zero-point terms cover, with those under 50 cm⁻¹ raised to that. The spread is that of the methods with dispersion. It isn't the whole error, since tunnelling, other paths, anharmonic motion and the other atoms' entropy are left out. None is given where a barrier is too low for the theory, or from a molecule that the method binds by under 3kT. They haven't been checked against measurements, and aren't rates of growth or etching.", "tables": [{"of": "From the path's start over the saddle. The molecule can desorb instead, so this doesn't rank gases by how readily they react.", "rates": [{"celsius": 400, "log10_per_second": {"r²SCAN+rVV10": 11.3, "HSE06-D3(BJ)": 11.0, "rev-vdW-DF2": 11.2, "RPBE": 11.2}, "spread_in_decades": 0.3}, {"celsius": 600, "log10_per_second": {"r²SCAN+rVV10": 11.5, "HSE06-D3(BJ)": 11.3, "rev-vdW-DF2": 11.5, "RPBE": 11.4}, "spread_in_decades": 0.2}, {"celsius": 800, "log10_per_second": {"r²SCAN+rVV10": 11.7, "HSE06-D3(BJ)": 11.5, "rev-vdW-DF2": 11.6, "RPBE": 11.6}, "spread_in_decades": 0.2}, {"celsius": 1000, "log10_per_second": {"r²SCAN+rVV10": 11.8, "HSE06-D3(BJ)": 11.6, "rev-vdW-DF2": 11.8, "RPBE": 11.7}, "spread_in_decades": 0.2}]}, {"of": "Backwards from the path's end over the saddle.", "rates": [{"celsius": 400, "log10_per_second": {"r²SCAN+rVV10": 2.3, "HSE06-D3(BJ)": 2.8, "rev-vdW-DF2": 3.2, "RPBE": 3.1}, "spread_in_decades": 0.9}, {"celsius": 600, "log10_per_second": {"r²SCAN+rVV10": 4.7, "HSE06-D3(BJ)": 5.1, "rev-vdW-DF2": 5.4, "RPBE": 5.3}, "spread_in_decades": 0.7}, {"celsius": 800, "log10_per_second": {"r²SCAN+rVV10": 6.3, "HSE06-D3(BJ)": 6.6, "rev-vdW-DF2": 6.8, "RPBE": 6.7}, "spread_in_decades": 0.5}, {"celsius": 1000, "log10_per_second": {"r²SCAN+rVV10": 7.3, "HSE06-D3(BJ)": 7.6, "rev-vdW-DF2": 7.8, "RPBE": 7.7}, "spread_in_decades": 0.5}]}]}, "notes": ["In the potential, 2 of the 19 paths that were found reached the product with no saddle.", "HSE06-D3(BJ)'s values are less sure, since the program warned of the surface before the step, the path's start, the saddle and the path's end (dispersion reference change).", "In rev-vdW-DF2 the atoms' moments differ much from r²SCAN+rVV10's in the path's end.", "In RPBE the atoms' moments differ much from r²SCAN+rVV10's in the path's end."], "states": {"about": "All of these are r²SCAN+rVV10's, unless a key names another method. An atom's number is its place in the cell, and a bonded neighbour is any atom within about 1.3 times the sum of the covalent radii, which at a saddle can be a mere contact. Energies count from the surface before the step, with any arriving gas far away. An imaginary wavenumber is from DFT's curvature along a direction that the optimiser's model gave, so its size is a lower limit. Stiff vibrations are the harmonic ones above 1300 cm⁻¹, of the atoms around the reacting bonds alone. Bader's charges are left out where their basins were doubtful, and on a slab with covalent bonds between like atoms, where their signs can mislead. Löwdin's are on another scale, and are too positive by the electrons that their orbitals miss, as their mean shows. Atoms' moments are Hirshfeld's. A slab's gap and edges are those of the whole thin slab at its k-points, surface states and underside included, so they aren't the material's own. Those points omit Γ, so they can overstate even the slab's gap, and serve only to compare states. Where a molecule has no bound empty level, its LUMO is a state of its box. The dipole is the whole cell's, and is positive where its positive end is on top.", "in_order": [{"state": "the surface before the step", "is": "a minimum", "bonded_neighbours_Å": {"Si23": "Si54 2.35, Si55 2.35, Si27 2.47", "Si24": "Si55 2.41, Si56 2.42, Si28 2.52"}, "loewdin_charges_e": {"Si23": 0.2, "Si24": -0.1, "mean of all atoms": 0.04}, "gap_eV": {"r²SCAN+rVV10": 0.39, "HSE06-D3(BJ)": 0.65}, "band_edges_from_the_vacuum_eV": {"r²SCAN+rVV10": {"highest_filled": -5.05, "lowest_empty": -4.66}, "HSE06-D3(BJ)": {"highest_filled": -5.15, "lowest_empty": -4.49}}, "dipole_e_Å": -0.39}, {"state": "the arriving gas", "is": "a molecule of PH₃", "lengths_Å": {"P269–H270": 1.42}, "stiff_vibrations_per_cm": [2395, 2403, 2405], "bonded_neighbours_Å": {"P269": "H270 1.42, H271 1.42, H272 1.42", "H270": "P269 1.42"}, "loewdin_charges_e": {"P269": 0.06, "H270": 0.04, "mean of all atoms": 0.05}, "homo_lumo_gap_eV": {"r²SCAN+rVV10": 6.77, "HSE06-D3(BJ)": 6.92}}, {"state": "the path's start", "is": "a minimum", "energy_eV": -1.35, "lengths_Å": {"P269–Si24": 2.29, "H270–Si23": 3.61, "P269–H270": 1.41}, "stiff_vibrations_per_cm": [2427, 2460, 2473], "bonded_neighbours_Å": {"Si23": "Si55 2.41, Si54 2.43, Si27 2.53", "Si24": "P269 2.29, Si55 2.39, Si56 2.40, Si28 2.51", "P269": "H270 1.41, H271 1.41, H272 1.41, Si24 2.29", "H270": "P269 1.41"}, "loewdin_charges_e": {"Si23": -0.2, "Si24": 0.09, "P269": 0.48, "H270": 0.09, "mean of all atoms": 0.04}, "gap_eV": {"r²SCAN+rVV10": 0.35, "HSE06-D3(BJ)": 0.63}, "dipole_e_Å": 0.15, "other_bonds_since_the_reactants": "Si1–Si57 and Si3–Si59 formed, and Si2–Si57 and Si4–Si59 parted"}, {"state": "the saddle", "is": "a saddle", "energy_eV": -1.14, "lengths_Å": {"P269–Si24": 2.26, "H270–Si23": 1.95, "P269–H270": 1.63}, "angles_deg": {"H270–P269–Si24": 101, "P269–H270–Si23": 142}, "imaginary_wavenumber_per_cm": 735, "stiff_vibrations_per_cm": [2425, 2453], "bonded_neighbours_Å": {"Si23": "Si55 2.40, Si54 2.43, Si27 2.51", "Si24": "P269 2.26, Si56 2.40, Si55 2.41, Si28 2.50", "P269": "H272 1.41, H271 1.41, H270 1.63, Si24 2.26", "H270": "P269 1.63"}, "loewdin_charges_e": {"Si23": -0.12, "Si24": 0.11, "P269": 0.31, "H270": 0.03, "mean of all atoms": 0.04}, "gap_eV": {"r²SCAN+rVV10": 0.36, "HSE06-D3(BJ)": 0.64}, "dipole_e_Å": 0.01, "other_bonds_since_the_reactants": "Si1–Si57 formed, and Si2–Si57 and Si4–Si59 parted"}, {"state": "the path's end", "is": "a minimum", "energy_eV": -2.58, "lengths_Å": {"P269–Si24": 2.27, "H270–Si23": 1.49, "P269–H270": 3.72}, "stiff_vibrations_per_cm": [2173, 2355, 2367], "bonded_neighbours_Å": {"Si23": "H270 1.49, Si55 2.38, Si54 2.39, Si27 2.47", "Si24": "P269 2.27, Si55 2.39, Si56 2.40, Si28 2.50", "P269": "H271 1.42, H272 1.42, Si24 2.27", "H270": "Si23 1.49"}, "loewdin_charges_e": {"Si23": 0.18, "Si24": 0.16, "P269": -0.01, "H270": -0.04, "mean of all atoms": 0.04}, "moments_muB": {"cell": 0.0, "Si22": -0.27, "Si21": 0.22, "Si8": -0.18, "Si7": 0.15}, "gap_eV": {"r²SCAN+rVV10": 0.36, "HSE06-D3(BJ)": 0.62}, "dipole_e_Å": -0.3, "other_bonds_since_the_reactants": "Si1–Si57 formed, and Si2–Si57 and Si4–Si59 parted"}]}, "structures": {"about": "Positions in Å of the reacting groups and the atoms that hold them, with the vacuum along +z. The slab is periodic in its plane, so two bonded atoms may be printed a cell apart. The minima and saddles are r²SCAN+rVV10's.", "the path's start": "Si23 7.74 10.41 14.03; Si24 11.52 10.64 13.49; Si27 7.74 12.90 13.61; Si28 11.48 13.15 13.57; Si54 5.88 9.81 12.58; Si55 9.50 9.82 12.49; Si56 13.56 9.84 12.52; P269 11.48 9.76 15.60; H270 10.42 10.16 16.43; H271 12.62 10.04 16.39; H272 11.41 8.36 15.67", "the saddle": "Si23 7.78 10.46 13.92; Si24 11.51 10.62 13.58; Si27 7.75 12.94 13.60; Si28 11.46 13.12 13.56; Si54 5.86 9.80 12.58; Si55 9.55 9.84 12.42; Si56 13.54 9.83 12.57; P269 10.70 9.99 15.59; H270 9.10 10.17 15.34; H271 11.28 10.57 16.74; H272 10.85 8.61 15.84", "the path's end": "Si23 7.72 10.53 13.71; Si24 11.54 10.56 13.73; Si27 7.74 13.00 13.58; Si28 11.47 13.06 13.58; Si54 5.78 9.81 12.50; Si55 9.63 9.80 12.50; Si56 13.49 9.85 12.54; P269 11.33 9.87 15.88; H270 7.69 10.04 15.12; H271 12.68 10.16 16.21; H272 11.61 8.50 15.58"}, "notes_on_the_results": {"doubts": ["Each slab's structure was made without spin, and wasn't made again where a single point found a lower state, to keep the steps buckled. ", "By the path's start, Si1–Si57 formed, and Si2–Si57 and Si4–Si59 parted too. The equation doesn't show that, and the energies include it.", "The single point of the path's end has a force of 0.17 eV/Å, where the run that made its structure had 0.02. That run had no spin, and the single point has moments."]}, "run_times": ["relaxations with the learned potential PET-MAD and D3(BJ) (268 atoms): 100 s on 8 vCPUs (AMD EPYC).", "r²SCAN+rVV10 relaxation in our DFT code, with the learned potential PET-MAD choosing the steps, 6 runs (268 to 272 atoms): 208 to 571 s each on 16 vCPUs (AMD EPYC).", "a run of our DFT code that needed more memory, 11 runs (268 to 272 atoms): 148 to 365 s each on 16 vCPUs (AMD EPYC).", "r²SCAN+rVV10 single point in our DFT code, with a search for lower electronic states, 9 runs (268 to 272 atoms): 315 to 2,128 s each on 32 vCPUs (AMD EPYC).", "search for the step's paths with the learned potential PET-MAD and D3(BJ) (272 atoms): 4,573 s on 16 vCPUs (Intel Xeon).", "r²SCAN+rVV10 relaxation of a molecule in our DFT code, with the learned potential PET-MAD choosing the steps, 2 runs (4 atoms): 12 to 22 s each on 8 vCPUs (AMD EPYC).", "r²SCAN+rVV10 single point of a molecule in our DFT code, with a search for lower electronic states (4 atoms): 16 s on 8 vCPUs (AMD EPYC).", "r²SCAN+rVV10 search for saddles and their ends in our DFT code, with the learned potential PET-MAD choosing the steps (272 atoms): 4,552 s on 16 vCPUs (AMD EPYC).", "rev-vdW-DF2 single point of a molecule in our DFT code, with a search for lower electronic states (4 atoms): 9 s on 8 vCPUs (AMD EPYC).", "RPBE single point of a molecule in our DFT code, with a search for lower electronic states (4 atoms): 6 s on 8 vCPUs (AMD EPYC).", "HSE06-D3(BJ) single point of a molecule in our DFT code, with a search for lower electronic states (4 atoms): 10 s on 8 vCPUs (AMD EPYC).", "rev-vdW-DF2 single point in our DFT code, with a search for lower electronic states (268 atoms): 178 s on 32 vCPUs (AMD EPYC).", "RPBE single point in our DFT code, with a search for lower electronic states (268 atoms): 358 s on 16 vCPUs (AMD EPYC).", "HSE06-D3(BJ) single point in our DFT code, with a search for lower electronic states (268 atoms): 55 s on one H200.", "rev-vdW-DF2 single points on 3 structures in our DFT code, with a search for lower electronic states (272 atoms): 1,331 s on 32 vCPUs (Intel Xeon).", "RPBE single points on 3 structures in our DFT code, with a search for lower electronic states (272 atoms): 1,880 s on 16 vCPUs (AMD EPYC).", "HSE06-D3(BJ) single points on 3 structures in our DFT code, with a search for lower electronic states (272 atoms): 26,444 s on 32 vCPUs (Intel Xeon).", "r²SCAN+rVV10 force constants by finite differences in our DFT code, 4 runs (268 to 272 atoms): 1,181 to 3,505 s each on 16 vCPUs (AMD EPYC, Intel Xeon).", "r²SCAN+rVV10 force constants by finite differences in our DFT code (4 atoms): 36 s on 8 vCPUs (AMD EPYC)."]}